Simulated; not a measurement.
{"step": "CH3CH2CH2* → CH3CHCH2* + H*", "face": "θ-CuAl₂(101)", "about": "Part of a network of reactions for the thermal atomic layer deposition of CuAl2 on itself. The slab was cut from the crystal at rev-vdW-DF2's lattice (a = 6.044, c = 4.870 Å), and is 6.3 Å thick, with its lowest 42% of atoms held and Al and Cu outermost. In rev-vdW-DF2 its surface energy is 20% above that of the lowest face that was tried, (001), at chemical potentials midway between those of the film's equilibria with its two neighbouring solids. In rev-vdW-DF2's tests of this slab with Cl, CO and an adatom, a finer k-mesh than the energies' moved an energy of adsorption by up to 0.03 eV (2.5%), a wider cell (where the site was the same) by 0.01 eV (1.1%), and more held layers by 0.11 eV (10.4%), where the percentages are of those energies' mean size. By rev-vdW-DF2's static energies this ending would take up more Al even at the film's Al-poor limit, so a lone fragment here binds to a face that would probably be partly covered. The film is taken to be this form of the crystal, though it may grow in another, or be amorphous.", "method": "Plane-wave PAW DFT in our DFT code. rev-vdW-DF2 made the structures and vibrations, from starts that learned potentials proposed, and r²SCAN+rVV10, optB88-vdW and RPBE are single points on those structures. optB88-vdW is close kin to rev-vdW-DF2, so their agreement shows little, and RPBE has no dispersion, so it binds large fragments too weakly. A star marks what is adsorbed. Each fragment is alone in its cell on a clean face, where a film that grows is crowded and rough. Energies are electronic, with no zero-point energy unless they say so. The slab is Al48Cu24, with its lowest 30 atoms held, in a cell of 1.41 nm² by 25 Å, with a dipole correction. Its k-mesh is 2×2 shifted for structures and 3×3 shifted for energies, which are extrapolated from a Gaussian smearing of 0.2 eV. Each energy had a search for lower electronic states. rev-vdW-DF2's also tested for a magnet, and the other methods have spin only where it found one. Wavenumbers are with the slab held still, so by the reduced mass the stretch of a bond to one of its atoms is too low, by up to about half where that atom is much the lighter. Reactants and products are each at their lowest found, and apart, from runs that aren't among those timed here. Atoms count as bonded within 1.22 times the sum of their covalent radii plus 0.1 Å, and hollows of different stacking aren't told apart.", "search": "The learned potential PET-MAD began 18 scans and 40 guesses with the bonds half made, and refined the lowest, which it also tried at 24 other places. Another learned potential climbed from 32 copies of the lowest tops. DFT tried 4 of the lowest paths, and a lower one may exist. Moves between sites and conformers are taken to be faster than the step. One calculator jumped between all these structures, which is the likely cause of any warning on its trajectory's energy.", "known_errors": ["Against 15 barriers of small molecules on Ru, Rh, Ir and NiAl, derived from measurements (three are those of functionals that match molecular beams, one of them RPBE), the mean absolute error was 0.41 eV (46% of the mean size) in rev-vdW-DF2, 0.50 (55%) in r²SCAN+rVV10, 0.35 (39%) in optB88-vdW and 0.16 (18%) in RPBE. On average rev-vdW-DF2 put the 7 from the gas 0.56 eV (77%) too low, the 5 splittings on the surface 0.29 eV (31%) too low and the 3 recombinations 0.28 eV (22%) too high. In rev-vdW-DF2, 29 differences between them of over 0.2 eV (0.87 on average) were 58% off, and 86% had the right sign. So rev-vdW-DF2 missed our pass mark (0.2 eV and 25%, with differences under 50% off and 85% right in sign). RPBE met it. Trends between faces are barely tested. No measured case had a halogen, a precursor or a large ligand, or was on Mo or a silicide.", "A random 162 steps were searched again on PET-MAD alone, about three times as hard and from another seed. In rev-vdW-DF2 its top was over 0.1 eV lower (about 14% of a typical barrier) in 24, and that much higher in 11. Only 10 of the lower ones were converged saddles that lead to the products, and those were at most 0.5 eV lower.", "As a test of the program alone, VASP made r²SCAN+rVV10 single points on the same structures for 1099 steps of smaller fragments without spin. Its barriers differed from our DFT code's by a mean 0.004 eV (0.6% of their mean size), and by at most 0.03."], "outcome": "The top is a saddle that was converged on DFT's forces, with a negative curvature along its mode. DFT relaxations from its two sides gave the structures before and after it. Those could stop at 0.05 eV/Å, so either may be a shelf and no true minimum.", "top_above_the_reactants_eV": {"rev-vdW-DF2": 1.22, "r²SCAN+rVV10": 1.32, "optB88-vdW": 1.26, "RPBE": 1.29, "range": "0.10 eV, 8% of their mean size (0.10 eV without RPBE)"}, "reaction_energy_eV": {"rev-vdW-DF2": 0.67, "r²SCAN+rVV10": 0.69, "optB88-vdW": 0.66, "RPBE": 0.89, "range": "0.23 eV, 32% of their mean size (0.03 eV without RPBE)", "signs": "agree"}, "rates": {"about": "By transition-state theory, at kT/h over the highest in free energy of the top and the two sides, with no tunnelling, diffusion or count of equivalent paths. Where two fragments meet, a constant is per site, and is to be multiplied by both coverages. The adsorbate's atoms vibrate harmonically on a rigid slab, with imaginary modes and those under 50 cm⁻¹ raised to that, which understates the entropy of what is loosely bound.", "°C": [200, 300, 400], "forward": {"rev-vdW-DF2_zero_point_change_to_the_top_eV": -0.16, "rev-vdW-DF2_prefactor_over_the_top_at_300_°C_per_s": "2.4e+12", "log10_rate_constant_per_s": {"rev-vdW-DF2": [1.1, 3.1, 4.5], "r²SCAN+rVV10": [-0.1, 2.2, 3.7], "optB88-vdW": [0.6, 2.7, 4.2], "RPBE": [0.3, 2.5, 4.0], "range": [1.2, 0.9, 0.8], "range_without_RPBE": [1.2, 0.9, 0.8]}}, "backward": {"rev-vdW-DF2_zero_point_change_to_the_top_eV": 0.0, "rev-vdW-DF2_prefactor_over_the_top_at_300_°C_per_s": "2.0e+13", "log10_rate_constant_per_s": {"rev-vdW-DF2": [7.4, 8.5, 9.3], "r²SCAN+rVV10": [6.4, 7.7, 8.5], "optB88-vdW": [6.9, 8.0, 8.9], "RPBE": [8.9, 9.7, 10.3], "range": [2.5, 2.0, 1.8], "range_without_RPBE": [1.0, 0.8, 0.8]}}}, "in_rev-vdW-DF2": {"apart": {"CH3CH2CH2*": "C to 1 Al", "CH3CHCH2*": "C to 1 Al (×2)", "H*": "H to 1 Al and 1 Cu"}, "along_the_path": {"before": {"eV_against_the_top_on_the_structures_mesh": -1.18, "parting_C4–H5_Å": 1.11, "bonded": "C to 1 Al"}, "top": {"eV_against_the_top_on_the_structures_mesh": 0.0, "parting_C4–H5_Å": 1.72, "bonded": "C to 1 Al (×2); H to 1 Al and 1 Cu"}, "after": {"eV_against_the_top_on_the_structures_mesh": -0.46, "parting_C4–H5_Å": 2.93, "bonded": "H to 1 Al and 1 Cu"}}, "at_the_top": {"bonds_to_the_slab_Å": {"C1–Al(s)": [2.12], "C4–Al(s)": [2.53], "H5–Cu(s)": [1.69], "H5–Al(s)": [1.93]}, "own_bonds_Å": {"C1–C4": 1.42, "C4–C7": 1.5}, "bader_charge_e": -0.74, "bader_charges_e": {"C1": -0.49, "C4": -0.05, "C7": 0.04}, "work_function_eV": {"clean": 4.6, "with_it": 4.13}, "d_band_centre_of_the_bonded_atoms_when_clean_eV": -3.3, "largest_move_of_a_slab_atom_Å": 0.47, "wavenumbers_cm-1": "594i 38 78 104 159 224 370 414 461 673 733 836 886 928 979 1064 1135 1172 1248 1342 1358 1410 1425 1444 2913 2976 2996 3017 3035 3087", "structure_Å": "C1 0.00 0.00 2.05; H2 0.99 0.47 2.00; H3 -0.81 0.67 2.36; C4 -0.06 -1.35 2.49; H5 -0.31 -2.28 1.07; H6 -1.01 -1.72 2.89; C7 1.17 -2.08 2.95; H8 1.06 -3.17 2.90; H9 1.36 -1.79 4.00; H10 2.05 -1.78 2.37; Al(s) -0.62 -0.62 0.13; Cu(s) 0.37 -3.02 -0.30"}}, "run_times": ["a search for a fragment's poses with the learned potential PET-MAD (82 atoms): 444 s on 16 vCPUs (AMD EPYC).", "a search for a step's saddles with the learned potential PET-MAD (82 atoms): 1,085 s on 16 vCPUs (AMD EPYC).", "rev-vdW-DF2 search for a saddle and its ends in our DFT code, with the learned potential PET-MAD choosing the steps, 2 runs (82 atoms): 458 to 2,413 s each on 16 vCPUs (AMD EPYC, Intel Xeon).", "rev-vdW-DF2 relaxation of a slab in our DFT code (72 atoms): 53 s on 16 vCPUs (Intel Xeon).", "rev-vdW-DF2 single point on a slab in our DFT code, with a search for lower electronic states, 3 runs (72 to 82 atoms): 18 to 295 s each on 16 vCPUs (AMD EPYC, Intel Xeon).", "r²SCAN+rVV10 single point on a slab in our DFT code, with a search for lower electronic states, 2 runs (72 to 82 atoms): 322 to 461 s each on 16 vCPUs (Intel Xeon).", "optB88-vdW single point on a slab in our DFT code, with a search for lower electronic states, 2 runs (72 to 82 atoms): 32 to 42 s each on 16 vCPUs (AMD EPYC, Intel Xeon).", "RPBE single point on a slab in our DFT code, with a search for lower electronic states, 2 runs (72 to 82 atoms): 27 to 38 s each on 16 vCPUs (AMD EPYC).", "searches for saddles and their ends with a learned potential, and not DFT (82 atoms): 21 s on one shared H100.", "rev-vdW-DF2 force constants of an adsorbate by finite differences in our DFT code, 2 runs (82 atoms): 397 to 671 s each on 16 vCPUs (AMD EPYC)."]}